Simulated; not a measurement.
{"formula": "RuSbTe", "space_group": "P2_1/c", "property": "surface energy and band edges", "of": {"face": "(1 0 0)", "termination": "Te, with Ru at 0.42 Å beneath it as cut"}, "method": {"name": "r²SCAN on a slab, with HSE06 for the band edges that are marked so", "program": "dft", "known_error": "In our tests on ten faces, ionisation energies were on average 0.4 eV off in HSE06 and 0.8 in r²SCAN, and up to 1.1 and 1.7 too low (MgO), and seven faces' affinities 0.3 and 0.4 eV off on average, and up to 0.9 and 1.2; the surface energy is untested."}, "notes": ["The band edges given are the crystal's own.", "The surface stress is rough: in our test on one face of a metal, it went from 0.8 to 1.9 N/m with the mesh and the thickness.", "The slab is bare and stoichiometric. A learned potential (PET-OMat) chose its cut and starting positions, from which r²SCAN relaxed it, with its middle held. A reconstruction may have been missed.", "The values leave out spin–orbit coupling."], "caution": "Some of these results are doubtful; see the notes after them.", "structure": {"cell": {"a": 6.648, "b": 6.565, "c": 6.712, "beta": 113.97}, "sites": [["Ru", "4e", 0.2233, 0.0003, 0.2062], ["Sb", "4e", 0.3591, 0.1396, 0.618], ["Te", "4e", 0.1538, 0.635, 0.3201]], "relaxed_in": "r²SCAN", "starting_structure": "a calculated one from the Materials Project", "slab": {"atoms": 36, "thickness_A": 18.2, "surface_cell": {"a": 6.57, "b": 6.71, "gamma": 90.0}}}, "values": {"surface_energy_J_per_m2": 0.94, "ionisation_energy_eV": 5.44, "electron_affinity_eV": 4.75, "ionisation_energy_hse06_eV": 5.81, "electron_affinity_hse06_eV": 4.75, "work_function_eV": 4.78, "gap_at_face_eV": 0.0, "tensile_surface_stress_averaged_over_directions_N_per_m": -0.8, "outer_atoms_move_out_from_slab_middle_A": {"Te": -0.1}}, "ground_state": {"method": "r²SCAN", "program": "dft", "energy_above_hull_meV_per_atom": 18, "magnetic_order": "none"}, "notes_on_the_results": {"notes": ["The face has states of its own at the Fermi level. Moments or a larger reconstruction could open a gap and lower the energy.", "The band edges in HSE06 rest on its gap for the crystal, of 1.07 eV. In our tests on eight semiconductors of Ru or Ir, HSE06's gaps were 0.3 eV wider than measured on average, and r²SCAN's were the nearer in six.", "HSE06 was run on a mesh that is coarse for a slab with no gap, so its band edges are less sure.", "The cut breaks 9.1 Ru–Te (2.60 Å) and 4.5 Ru–Ru (3.13 Å) bonds per nm², besides 9.1 Sb–Te (3.48 Å) contacts, for the two new faces together.", "The remaining notes are on the crystal's structure and ground state.", "The crystal lies 18 meV per atom above another structure of this formula, one from our own calculations in space group P2_1/c too but with its atoms arranged differently.", "Without spin–orbit coupling, a narrow gap in r²SCAN of a compound of Sb, Te, Hg or Tl can be too wide as well as too narrow."]}, "run_times": {"this_property": ["The learned potential PET-OMat, first guess at the structure, which DFT may not use (12 atoms): 12 s on 4 vCPUs (AMD EPYC).", "The learned potential PET-OMat, screening and relaxations of candidate slabs, 3 runs (at most 128 atoms): from 41 s (1 face) to 2.5 min (14 faces) on 16 vCPUs, summing to 4.4 min.", "r²SCAN relaxation in a fixed cell (24 atoms, 16 k-points, cell with vacuum, 7 steps): 4 s on one H100 GPU.", "r²SCAN relaxation in a fixed cell (24 atoms, 36 k-points, cell with vacuum, 6 steps): 2.9 min on 4 vCPUs (Intel Xeon 6975P-C).", "r²SCAN relaxation in a fixed cell (36 atoms, 36 k-points, cell with vacuum, 6 steps): 59 s on 16 vCPUs (AMD EPYC).", "r²SCAN single point, 2 runs (81 k-points, cell with vacuum): 36 s (36 atoms) and 48 s (24 atoms) on 16 vCPUs.", "r²SCAN single point (12 atoms, 891 k-points): 3 s on one H100 GPU.", "r²SCAN single point, 2 runs (12 atoms): 17 s (150 k-points) and 66 s (891 k-points) on 4 vCPUs.", "HSE06 single point with band energies (12 atoms, 64 k-points, bands at 4 k-points): 46 s on 16 vCPUs (AMD EPYC).", "HSE06 single point (12 atoms, 64 k-points): 2.1 min on 16 vCPUs (AMD EPYC).", "r²SCAN single point with band energies (12 atoms, 64 k-points, bands at 1 k-point): 16 s on 4 vCPUs (AMD EPYC).", "r²SCAN single point with band energies (36 atoms, 25 k-points, bands at 20 k-points, cell with vacuum): 69 s on 16 vCPUs (AMD EPYC).", "r²SCAN single point, 2 runs (24 atoms, cell with vacuum): 24 s (12 k-points) and 26 s (9 k-points) on 4 vCPUs (AMD EPYC).", "r²SCAN single point, 3 runs (cell with vacuum): from 18 s (24 atoms, 25 k-points) to 59 s (24 atoms, 81 k-points) on 16 vCPUs (AMD EPYC), summing to 1.9 min.", "HSE06 single point, 2 runs (24 atoms, cell with vacuum): 58 s (9 k-points) and 68 s (12 k-points) on 16 vCPUs (AMD EPYC).", "r²SCAN relaxation in a fixed cell, 4 runs (cell with vacuum): from 25 s (24 atoms, 16 k-points, 6 steps) to 83 s (24 atoms, 16 k-points, 15 steps) on 16 vCPUs (AMD EPYC), summing to 3.1 min.", "r²SCAN single point with band energies (12 atoms, 72 k-points, bands at 1 k-point): 13 s on 4 vCPUs (Intel Xeon 6975P-C).", "Together these used 5.2 vCPU-hours and 8 s of an H100.", "These runs were for 3 cuts of its faces together."]}}